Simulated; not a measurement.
{"formula": "Sm3WO6(BO3)", "space_group": "P6_3", "property": "dielectric response", "method": {"name": "r²SCAN perturbation theory, at 0 K", "program": "our DFT code", "known_error": "In our tests against measurements, in r²SCAN, electronic permittivities under 5, in transition metals' compounds, were typically 10% off (4 crystals), and static ones under 20 were 4% off (85, mostly measured at room temperature); in oxides with 4f in the core, three electronic ones were within 7% and four static ones under 30 were 1 to 22% off."}, "notes": ["The indices and the reflectance, at normal incidence, hold well below the gap and above the vibrations, and the polarisability is by Clausius and Mossotti's relation. A single permittivity is a mean over directions, and the single index and the reflectance follow from the mean electronic permittivity. The principal indices are listed lowest first, and the birefringence is their spread.", "Tensors have x along a and y in the plane of a and b, and a Born tensor is that of the atom at its site's listed position, with a row for each direction of the field. An element's sites are numbered in the structure's order.", "The listed frequencies are harmonic, at Γ and transverse, with each degenerate set given once. Stability away from Γ wasn't calculated.", "The static permittivity is for a cell that keeps its shape, so it leaves out any part from a piezoelectric strain.", "The values leave out spin–orbit coupling.", "The remaining notes are on the crystal's structure and ground state.", "Sm is calculated as trivalent, with its 4f electrons held in the core, so their moment and levels are left out. Its PAW file is pslibrary's, regenerated with an added f projector that was set by agreement with VASP.", "Sm's empty 4f level may really lie below the conduction band, and narrow the gap.", "The gap in r²SCAN is usually too narrow, unless a real 4f level lies inside it.", "The ground state's values with spin–orbit coupling are our DFT code's without it, plus the changes that VASP finds in r²SCAN, since our DFT code can't add it with our PAW files that hold 4f electrons in the core."], "values": {"static_permittivity": 14.6, "electronic_permittivity": 4.15, "ionic_permittivity": 10.4, "refractive_index": 2.04, "principal_refractive_indices": [2.029, 2.029, 2.052], "birefringence": 0.023, "reflectance_below_the_gap": 0.117, "electronic_polarisability_Å3_per_formula_unit": 21.4, "static_permittivity_tensor": [[13.8, 0, 0], [0, 13.8, 0], [0, 0, 16.1]], "electronic_permittivity_tensor": [[4.12, 0, 0], [0, 4.12, 0], [0, 0, 4.21]], "born_charges_e": [{"site": "Sm", "mean": 4.06, "tensor": [[3.98, 0.4, -0.05], [0.43, 4.12, -0.05], [-0.18, 0.37, 4.07]]}, {"site": "W", "mean": 6.3, "tensor": [[5.78, 0.11, 0], [-0.11, 5.78, 0], [0, 0, 7.35]]}, {"site": "B", "mean": 2.2, "tensor": [[2.85, -0.07, 0], [0.07, 2.85, 0], [0, 0, 0.88]]}, {"site": "O1", "mean": -2.11, "tensor": [[-2.1, 0.21, -0.18], [0.04, -2.63, 0.29], [-0.22, 0.24, -1.59]]}, {"site": "O2", "mean": -2.36, "tensor": [[-2.59, -0.2, -0.55], [-0.15, -1.92, -0.37], [-0.66, -0.37, -2.55]]}, {"site": "O3", "mean": -2.42, "tensor": [[-3.06, 0.3, 0.92], [0.4, -1.54, -0.99], [0.86, -0.76, -2.67]]}], "infrared_active_frequencies_cm-1": [90, 99, 127, 133, 160, 162, 189, 212, 230, 256, 256, 294, 305, 310, 389, 401, 493, 544, 561, 567, 613, 680, 694, 832, 950, 1326], "permittivity_that_each_adds": [0.03, 0.08, 0.42, 0.7, 1.24, 0.96, 0.13, 1.36, 0.07, 0.58, 0.23, 0.93, 0.04, 0.35, 1.14, 1.14, 0.19, 0.08, 0.0, 0.14, 0.07, 0.06, 0.33, 0.04, 0.0, 0.13], "other_optical_frequencies_cm-1": [97, 100, 110, 113, 122, 139, 178, 191, 211, 252, 254, 263, 296, 301, 358, 360, 395, 435, 495, 554, 571, 598, 598, 682, 786, 826, 940, 1274], "highest_polar_longitudinal_frequency_cm-1": 1362}, "structure": {"cell": {"a": 8.602, "c": 5.457}, "sites": [["Sm", "6c", 0.0838, 0.3584, 0], ["W", "2b", "1/3", "2/3", 0.4583], ["B", "2a", 0, 0, 0.3409], ["O", "6c", 0.048, 0.1778, 0.3496], ["O", "6c", 0.1366, 0.6204, 0.229], ["O", "6c", 0.1992, 0.73, 0.6631]], "relaxed_in": "r²SCAN", "starting_structure": "a calculated one from the Materials Project"}, "ground_state": {"method": "r²SCAN", "program": "our DFT code", "energy_above_hull_meV_per_atom": 0, "magnetic_order_without_4f_moments": "none"}, "notes_on_the_results": {"notes": ["Of the 10.4 that the ions add to the mean permittivity, 1.36 comes from the vibration at 212 cm⁻¹ (kinetic energy 72% O and 15% Sm), 1.24 from that at 160 cm⁻¹ (39% Sm, 33% W and 28% O) and 1.14 from that at 401 cm⁻¹ (90% O). The lowest vibration that adds 0.1 or more is at 127 cm⁻¹ (94% Sm), and adds 0.42. The polar vibrations' mean frequency, weighted by what each adds and taken over inverse squares, is 209 cm⁻¹.", "The lowest optical vibration's kinetic energy is 68% Sm and 29% O, and the highest one's 74% B and 26% O."]}, "run_times": {"this_property": ["Our DFT code, r²SCAN DFPT Γ-point phonons, permittivity and Born charges with their ground state (28 atoms, 45 k-points): 74 min on 4 vCPUs (Intel Xeon 6975P-C)."]}}